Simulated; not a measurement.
{"material": "Pt(111) on O-ended PtCoO₂(0001) (delafossite structure)", "family": "metal films on metallic oxides", "design": {"metal": "Pt(111)", "substrate": "PtCoO2(0001):O"}, "interface": "Pt(111) on O-ended PtCoO₂(0001) (delafossite structure)", "metal_structure": "fcc", "model": "A clean film on a clean face, at 0 K. It is strained to a common cell with at least six of its atoms to a layer, and never to a smaller one or a multiple of that, even where the two lattices match, so it usually meets the face at many different sites. The work of adhesion is the work to part them, or twice the metal's surface energy if that is less. The contact angle follows from it by the Young–Dupré equation.", "method": "r²SCAN+rVV10 with PAW at 450 eV, in the DFT code. The learned potential PET-MAD searched for the face's reconstruction and the film's placing, and DFT relaxed the lowest that it found, with the ceramic's lower half held and the film's outer layers rigid. There is no dipole correction. Each material's crystal and surface energy, and an insulator's band edges, were calculated once beforehand, and aren't among this design's timed runs.", "check_against_measurements": {"summary": "No measurement of wetting was found for these crystals, so the values are unchecked. On insulating oxides and halides, the same method's changes were 0.73 J/m² off, against 0.84 for predicting none.", "properties": {}}, "warnings": ["This face's ending names its highest atoms, or an ionic crystal's highest cation, which needn't make up its whole outer plane."], "caution": "Some of these results are doubtful; see the notes after them.", "work_of_adhesion_J_per_m2": 3.05, "work_to_part_J_per_m2": 3.05, "work_to_part_before_sides_relax_J_per_m2": 3.43, "work_to_part_by_PET_MAD_J_per_m2": 1.97, "given_back_as_sides_relax_J_per_m2": {"film": 0.25, "ceramic": 0.14}, "contact_angle_degrees": 63, "metal_surface_energy_J_per_m2": 2.1, "ceramic_surface_energy_mean_of_both_faces_J_per_m2": 2.87, "first_layer_above_highest_ceramic_atom_angstrom": 2.05, "first_layer_to_nearest_ceramic_atom": {"Pt–Pt": {"least_angstrom": 6.17, "mean_angstrom": 6.21, "film_atoms": 7, "film_atoms_near_the_least": 7, "near_means_within_angstrom": 0.35}, "Pt–O": {"least_angstrom": 2.07, "mean_angstrom": 2.09, "film_atoms": 7, "film_atoms_near_the_least": 7, "near_means_within_angstrom": 0.35}, "Pt–Co": {"least_angstrom": 3.4, "mean_angstrom": 3.43, "film_atoms": 7, "film_atoms_near_the_least": 7, "near_means_within_angstrom": 0.35}}, "in_the_top_angstrom_of_a_cell_of_the_bare_face": "1 O and 1 Co", "area_angstrom2": 47.9, "film_principal_strains": [0.0128, 0.0128], "angle_as_laid_between_film_shortest_in_plane_bond_and_face_shortest_repeat_degrees": 21.8, "k_mesh": [4, 4, 1], "crystals": ["PtCoO₂ is indexed in R-3m, with a = 2.811 Å, c = 17.763 Å, as DFT relaxed it. It started from the Materials Project's entry mp-19210, which PET-MAD relaxed first."], "registry": "Every atom of the first layer ends atop one O of the ceramic, within 0.08 Å sideways.", "structure_relaxed_by_PET_MAD": {"cell_angstrom": [[-7.028, 2.435, 0.0], [1.406, -7.304, 0.0], [0.0, 0.0, 29.934]], "elements": ["Pt", "Pt", "Pt", "Pt", "Pt", "Pt", "Pt", "O", "O", "O", "O", "O", "O", "O", "Co", "Co", "Co", "Co", "Co", "Co", "Co", "O", "O", "O", "O", "O", "O", "O", "Pt", "Pt", "Pt", "Pt", "Pt", "Pt", "Pt", "O", "O", "O", "O", "O", "O", "O", "Co", "Co", "Co", "Co", "Co", "Co", "Co", "O", "O", "O", "O", "O", "O", "O", "Pt", "Pt", "Pt", "Pt", "Pt", "Pt", "Pt", "Pt", "Pt", "Pt", "Pt", "Pt", "Pt", "Pt", "Pt", "Pt", "Pt", "Pt", "Pt", "Pt", "Pt", "Pt", "Pt", "Pt", "Pt", "Pt", "Pt", "Pt"], "positions_angstrom": [[-1.404, -4.064, 5.5], [-2.809, -1.63, 5.5], [-4.215, 0.805, 5.5], [-5.621, -1.63, 5.5], [0.002, -1.63, 5.5], [0.002, -6.499, 5.5], [-4.215, -4.064, 5.5], [-1.405, -4.057, 7.541], [-2.811, -1.623, 7.541], [-4.216, 0.812, 7.541], [-5.622, -1.623, 7.541], [0.001, -1.623, 7.541], [0.001, -6.492, 7.541], [-4.216, -4.057, 7.541], [-2.811, -4.869, 8.509], [-4.216, -2.434, 8.509], [-5.622, 0.0, 8.509], [0.001, -4.869, 8.509], [-1.405, -2.434, 8.509], [-2.811, 0.0, 8.509], [-5.622, -4.869, 8.509], [-2.811, -3.246, 9.483], [-4.217, -0.812, 9.483], [-5.623, 1.623, 9.483], [-0.0, -3.246, 9.483], [-1.406, -0.812, 9.483], [-1.406, -5.681, 9.483], [-5.623, -3.246, 9.483], [-2.814, -3.252, 11.486], [-4.219, -0.82, 11.488], [-5.628, 1.614, 11.486], [-0.004, -3.253, 11.488], [-1.409, -0.816, 11.488], [-1.413, -5.688, 11.488], [-5.629, -3.251, 11.486], [-2.811, -3.253, 13.481], [-4.217, -0.826, 13.486], [-5.629, 1.606, 13.481], [-0.005, -3.256, 13.488], [-1.407, -0.816, 13.487], [-1.417, -5.691, 13.486], [-5.632, -3.252, 13.48], [-1.413, -4.069, 14.455], [-2.812, -1.632, 14.458], [-4.224, 0.796, 14.458], [-5.626, -1.634, 14.455], [-0.006, -1.632, 14.456], [-0.009, -6.498, 14.456], [-4.223, -4.069, 14.439], [-2.826, -4.889, 15.396], [-4.21, -2.45, 15.395], [-5.633, -0.013, 15.419], [-0.003, -4.87, 15.414], [-1.406, -2.45, 15.418], [-2.816, -0.008, 15.43], [-5.631, -4.867, 15.394], [-5.603, -4.887, 17.476], [-7.064, -2.474, 17.496], [-11.273, -0.035, 17.477], [-5.614, -0.034, 17.504], [-7.032, -7.29, 17.501], [-8.445, -4.889, 17.554], [-2.828, -4.854, 17.478], [-5.229, -5.285, 19.949], [-7.406, -3.548, 19.873], [-9.643, -1.818, 19.939], [-4.826, -2.503, 19.945], [-7.035, -0.762, 19.82], [-7.851, -6.364, 19.863], [-3.03, -7.003, 19.866], [-4.619, -6.798, 22.168], [-6.828, -5.059, 22.168], [-9.037, -3.32, 22.168], [-4.217, -4.015, 22.168], [-6.426, -2.276, 22.168], [-8.635, -0.537, 22.168], [-3.816, -1.233, 22.168], [-5.824, -3.783, 24.434], [-8.033, -2.044, 24.434], [-10.242, -0.305, 24.434], [-5.422, -1.001, 24.434], [-6.226, -6.566, 24.434], [-8.434, -4.827, 24.434], [-3.615, -5.522, 24.434]]}, "structure_relaxed_by_DFT": {"cell_angstrom": [[-7.028, 2.435, 0.0], [1.406, -7.304, 0.0], [0.0, 0.0, 29.934]], "elements": ["Pt", "Pt", "Pt", "Pt", "Pt", "Pt", "Pt", "O", "O", "O", "O", "O", "O", "O", "Co", "Co", "Co", "Co", "Co", "Co", "Co", "O", "O", "O", "O", "O", "O", "O", "Pt", "Pt", "Pt", "Pt", "Pt", "Pt", "Pt", "O", "O", "O", "O", "O", "O", "O", "Co", "Co", "Co", "Co", "Co", "Co", "Co", "O", "O", "O", "O", "O", "O", "O", "Pt", "Pt", "Pt", "Pt", "Pt", "Pt", "Pt", "Pt", "Pt", "Pt", "Pt", "Pt", "Pt", "Pt", "Pt", "Pt", "Pt", "Pt", "Pt", "Pt", "Pt", "Pt", "Pt", "Pt", "Pt", "Pt", "Pt", "Pt"], "positions_angstrom": [[-1.404, -4.064, 5.5], [-2.809, -1.63, 5.5], [-4.215, 0.805, 5.5], [-5.621, -1.63, 5.5], [0.002, -1.63, 5.5], [0.002, -6.499, 5.5], [-4.215, -4.064, 5.5], [-1.405, -4.057, 7.541], [-2.811, -1.623, 7.541], [-4.216, 0.812, 7.541], [-5.622, -1.623, 7.541], [0.001, -1.623, 7.541], [0.001, -6.492, 7.541], [-4.216, -4.057, 7.541], [-2.811, -4.869, 8.509], [-4.216, -2.434, 8.509], [-5.622, 0.0, 8.509], [0.001, -4.869, 8.509], [-1.405, -2.434, 8.509], [-2.811, 0.0, 8.509], [-5.622, -4.869, 8.509], [-2.811, -3.246, 9.483], [-4.217, -0.812, 9.483], [-5.623, 1.623, 9.483], [0.0, -3.246, 9.483], [-1.406, -0.812, 9.483], [-1.406, -5.681, 9.483], [-5.623, -3.246, 9.483], [-2.809, -3.244, 11.477], [-4.214, -0.813, 11.48], [-5.622, 1.62, 11.477], [0.0, -3.246, 11.479], [-1.406, -0.809, 11.48], [-1.408, -5.682, 11.48], [-5.625, -3.245, 11.477], [-2.806, -3.241, 13.464], [-4.213, -0.813, 13.471], [-5.621, 1.616, 13.463], [-0.001, -3.246, 13.47], [-1.407, -0.807, 13.472], [-1.41, -5.683, 13.471], [-5.63, -3.244, 13.463], [-1.406, -4.057, 14.441], [-2.809, -1.621, 14.447], [-4.217, 0.809, 14.446], [-5.623, -1.623, 14.439], [-0.001, -1.623, 14.44], [-0.003, -6.491, 14.446], [-4.217, -4.058, 14.425], [-2.817, -4.873, 15.382], [-4.212, -2.437, 15.38], [-5.632, -0.003, 15.406], [0.002, -4.86, 15.406], [-1.4, -2.439, 15.408], [-2.811, 0.002, 15.434], [-5.623, -4.864, 15.38], [-5.571, -4.914, 17.451], [-7.049, -2.467, 17.489], [-11.316, -0.011, 17.451], [-5.582, 0.003, 17.488], [-7.05, -7.262, 17.494], [-8.428, -4.862, 17.568], [-2.795, -4.796, 17.455], [-5.269, -5.268, 19.927], [-7.401, -3.526, 19.863], [-9.65, -1.873, 19.925], [-4.768, -2.504, 19.924], [-7.034, -0.777, 19.805], [-7.828, -6.382, 19.862], [-3.061, -7.027, 19.858], [-4.622, -6.803, 22.126], [-6.83, -5.064, 22.126], [-9.039, -3.325, 22.126], [-4.22, -4.02, 22.126], [-6.429, -2.281, 22.126], [-8.638, -0.542, 22.126], [-3.818, -1.238, 22.126], [-5.826, -3.788, 24.392], [-8.035, -2.049, 24.392], [-10.244, -0.31, 24.392], [-5.425, -1.006, 24.392], [-6.228, -6.571, 24.392], [-8.437, -4.832, 24.392], [-3.617, -5.527, 24.392]]}, "notes_on_the_results": {"known_limit": "There is no Hubbard U, and no spin unless the metal is a magnet, so the oxide's metal ions at the cut face may be poorly described. ", "warnings": ["The first layer's atoms have moved sideways against one another by 1.0 Å in rms, so that layer has turned or rearranged under the rest of the film, and the results are for that structure. In PET-MAD this placing takes 1.97 J/m² to part, against a median of 1.97 for all 16.", "Relaxed from where they part, the two sides would give 3.26 J/m². The work to part is less, since a side lies lower when it's relaxed as it was first made."]}, "run_times": ["search of a film's placings with PET-MAD (84 atoms): 52 s on 16 vCPUs (Intel Xeon).", "r²SCAN+rVV10 relaxation of a slab, 5 runs (28 to 84 atoms): 68 to 210 s each on 16 vCPUs (AMD EPYC, Intel Xeon)."]}